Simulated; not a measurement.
{"formula": "Ti4V2Ga3", "space_group": "C2/m", "property": "magnetic ground state among collinear orders", "method": {"name": "r²SCAN", "program": "dft", "known_error": "On metals of V to Ni other than oxides and halides in our tests, it told rightly whether a magnet has a net moment or is an antiferromagnet in 82 of 96, made strong magnets' net moments 14% too large on average, and gave moments to 13 of 22 that have no magnetic order. Its competing phases and elements may have used any of our builds. Put on one zero, their energies agreed within 0.13 meV per atom in nine of ten, but about one magnetic run in fifty ended in another state."}, "notes": ["The moments are spins alone, and a site's is that within a sphere whose radius is about 0.4 of its atom's shortest bond.", "A label such as Ti1 counts that element's sites, in the structure's order.", "Plain r²SCAN's moments in the antiferromagnetic metals that we tested were about right where the measured ones are large, but 1 to 2 μB too high where those are about 2 μB or less. Plain r²SCAN also gives moments, small or large, to many metals that have no magnetic order."], "caution": "Some of these results are doubtful; see the notes after them.", "values": {"magnetic_order": "antiferromagnetic", "kind_of_order_is_decided_in_this_method": true, "net_moment_μB_per_formula_unit": 0.0, "site_moments_μB": {"Ti1": [0.07, -0.07], "Ti2": [0.3, -0.3], "V": [1.61, -1.61]}, "list_of_orders": [{"order": "the ground state's order (spins opposed in all of the V–V pairs at 2.66 Å, all at 4.56 Å and all at 6.73 Å)", "energy_meV_per_magnetic_atom": -105}, {"order": "spins opposed in all of the V–V pairs at 2.66 Å, all at 4.56 Å and none at 6.73 Å", "energy_meV_per_magnetic_atom": -98}, {"order": "spins opposed in half of the V–V pairs at 2.66 Å, all at 4.56 Å and none at 6.73 Å", "energy_meV_per_magnetic_atom": -56}, {"order": "spins opposed in all of the V–V pairs at 2.66 Å, none at 4.56 Å and all at 6.73 Å", "energy_meV_per_magnetic_atom": -48}, {"order": "parallel spins (1.1 μB on V)", "energy_meV_per_magnetic_atom": 0}]}, "structure": {"cell": {"a": 13.349, "b": 3.212, "c": 6.994, "beta": 111.32}, "sites": [["Ti", "4i", 0.2062, 0, 0.319], ["Ti", "4i", 0.4585, 0, 0.6665], ["V", "4i", 0.3307, 0, 0.007], ["Ga", "2a", 0, 0, 0], ["Ga", "4i", 0.1325, 0, 0.6685]], "relaxed_in": "r²SCAN", "starting_structure": "a calculated one from the Alexandria database"}, "ground_state": {"method": "r²SCAN", "program": "dft", "energy_above_hull_meV_per_atom": 106}, "notes_on_the_results": {"notes": ["By their coarse meshes of k-points, the list's energies can be several meV off.", "Spins are opposed in all of the V–V pairs at 2.66 Å and in none at 3.21 Å. The spins form alternating (100) layers, 2.0 to 4.2 Å apart. Only some starts reach its moments, and DFT often gives such a metal moments that the real one lacks, so this one's may not be real.", "This is the lowest state found from 27 collinear starts. The list's distances and energies, per V, are from rougher runs with fewer k-points, on one structure close to the final one. With the two compared states relaxed and with the full k-points, this state lies 79 meV per V below the state without moments. The list leaves out further states, from −35 up."]}}